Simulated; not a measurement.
{"formula": "CeBr2F", "space_group": "R3m", "property": "magnetic ground state among collinear orders", "method": {"name": "r²SCAN+rVV10", "program": "dft", "known_error": "On compounds of Ce, Yb and the actinides in our tests, it told rightly whether a magnet has a net moment or is an antiferromagnet in 29 of 41, and gave moments to 30 of 43 that have no magnetic order. Its competing phases and elements may have used any of our builds. Put on one zero, their energies agreed within 0.13 meV per atom in nine of ten, but about one magnetic run in fifty ended in another state."}, "notes": ["The moments are spins alone, and a site's is that within a sphere whose radius is about 0.4 of its atom's shortest bond.", "r²SCAN leaves the 4f electron of trivalent Ce at the Fermi level, which can make an insulator a metal. A partly filled 4f shell has several states in r²SCAN, and a calculation can end in one that is up to 0.1 eV per atom above the lowest.", "The moment on Ce is the spin alone, without the orbital moment, which opposes the spin and is usually larger."], "caution": "Some of these results are doubtful; see the notes after them.", "values": {"magnetic_order": "ferromagnetic", "kind_of_order_is_decided_in_this_method": false, "net_moment_μB_per_formula_unit": 1.0, "magnetisation_T": 0.11, "site_moments_μB": {"Ce": 0.95}, "list_of_orders_from_another_structure_or_filling": [{"order": "spins opposed in 2/3 of the Ce–Ce pairs at 4.16 Å, 1/3 at 7.20 Å and 1/3 at 7.40 Å", "energy_meV_per_magnetic_atom": -284}, {"order": "spins opposed in 2/3 of the Ce–Ce pairs at 4.16 Å, 2/3 at 7.20 Å and 1/3 at 7.40 Å", "energy_meV_per_magnetic_atom": -249}, {"order": "spins opposed in 2/3 of the Ce–Ce pairs at 4.16 Å, 2/3 at 7.20 Å and 2/3 at 7.40 Å", "energy_meV_per_magnetic_atom": -249}, {"order": "parallel spins", "energy_meV_per_magnetic_atom": 0}]}, "structure": {"cell": {"a": 4.159, "c": 20.989}, "sites": [["Ce", "3a", 0, 0, 0], ["Br", "3a", 0, 0, 0.2401], ["Br", "3a", 0, 0, 0.4265], ["F", "3a", 0, 0, 0.6666]], "relaxed_in": "r²SCAN+rVV10", "starting_structure": "a calculated one from the Alexandria database"}, "ground_state": {"method": "r²SCAN+rVV10", "program": "dft", "energy_above_hull_meV_per_atom": 0}, "notes_on_the_results": {"notes": ["By their coarse meshes of k-points, the list's energies can be several meV off.", "The crystal's relaxation began in space group Cm with 4 atoms in the primitive cell, and ended within 0.03 Å of the higher symmetry of space group R3m.", "The magnetic order is undecided, since the lowest states are too close to rank with confidence. One of them has opposed spins and no net moment, and the values are for another.", "This is the lowest state found from ten collinear starts. The list's distances and energies, per Ce, are from rougher runs with fewer k-points, on the structure to which parallel spins first relaxed. With the two compared states relaxed and with the full k-points, the best other state lies 0.3 meV per Ce higher. The gap depends on the order: in r²SCAN+rVV10 and on the same k-points, another state, with opposed spins and no net moment, has a gap that is 0.07 eV wider. The list leaves out further states, from +25 up. In the list, the state at 0 is a metal.", "Parallel spins gain 284 meV per Ce by a distortion that changes the crystal's symmetry, to which an opposed order led, and the comparison allows for that. Much of that gain may come from another filling of the f orbitals, and not from the atoms' moves.", "The list is from before parallel spins gained 284 meV per Ce, so its differences hold much of that gain, and aren't couplings of the spins.", "Beside the open 4f shell of trivalent Ce, the gap in r²SCAN+rVV10 usually opens at the 4f levels, and one of this size was typically a third of HSE06's in our tests."]}}